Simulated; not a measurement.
{"formula": "AuAsOS", "space_group": "P2_1", "property": "infrared spectrum", "method": {"name": "r²SCAN, from the harmonic vibrations at Γ and the Born charges", "program": "dft", "known_error": "In our tests of r²SCAN on 200 measured infrared and Raman lines of 41 crystals, half of the frequencies were within 1.6% and nine in ten within 7%, soft ones worst, but no intensity was compared with a measurement."}, "notes": ["By symmetry, the optical modes are 23A + 22B, seen in both Raman and infrared spectra.", "Only a few kinds of bond are examined in naming a mode's motion, so it may also stretch others.", "The lines are at their harmonic, transverse frequencies. Stability away from Γ wasn't calculated. Intensities are areas, averaged over directions and for a mole of the formula as it's written. A relative one has the largest as 100. Brackets give the direction of the field that is absorbed. Only the main shares of the kinetic energy are given.", "The values leave out spin–orbit coupling.", "The remaining notes are on the crystal's structure and ground state.", "In our tests on compounds of Rh, Ir, Pd, Pt or Au with oxygen or a halogen, the gap in r²SCAN was typically 30 to 50% narrower than HSE06's, which may itself be too wide.", "With spin–orbit coupling a gap in r²SCAN is usually too narrow, so it needn't be nearer the real one than the gap without."], "caution": "The crystal's structure or ground state is in some doubt; see the notes after the results.", "values": {"infrared_active_lines": 45, "strongest_line_cm-1": 663, "its_intensity_km_per_mol": 1313, "total_intensity_km_per_mol": 2312, "highest_polar_longitudinal_frequency_cm-1": 818, "lines": [{"frequency_cm-1": 23, "symmetry": "B (⊥ b)", "relative_intensity": 0, "raman_active": true, "kinetic_energy": "Au 73%"}, {"frequency_cm-1": 27, "symmetry": "A (∥ b)", "relative_intensity": 0, "raman_active": true, "kinetic_energy": "Au 32%, As 32%, O 27%"}, {"frequency_cm-1": 34, "symmetry": "A (∥ b)", "relative_intensity": 0, "raman_active": true, "kinetic_energy": "Au 51%, As 18%, O 16%"}, {"frequency_cm-1": 46, "symmetry": "A (∥ b)", "relative_intensity": 0, "raman_active": true, "kinetic_energy": "Au 70%, As 19%"}, {"frequency_cm-1": 49, "symmetry": "B (⊥ b)", "relative_intensity": 0, "raman_active": true, "kinetic_energy": "Au 73%, As 19%"}, {"frequency_cm-1": 50, "symmetry": "A (∥ b)", "relative_intensity": 0, "raman_active": true, "kinetic_energy": "Au 64%, As 19%"}, {"frequency_cm-1": 54, "symmetry": "B (⊥ b)", "relative_intensity": 0, "raman_active": true, "kinetic_energy": "Au 75%, As 18%"}, {"frequency_cm-1": 55, "symmetry": "A (∥ b)", "relative_intensity": 0, "raman_active": true, "kinetic_energy": "Au 87%"}, {"frequency_cm-1": 63, "symmetry": "A (∥ b)", "relative_intensity": 0, "raman_active": true, "kinetic_energy": "Au 94%"}, {"frequency_cm-1": 64, "symmetry": "B (⊥ b)", "relative_intensity": 0, "raman_active": true, "kinetic_energy": "As 47%, Au 38%, O 15%"}, {"frequency_cm-1": 72, "symmetry": "A (∥ b)", "relative_intensity": 0, "raman_active": true, "kinetic_energy": "Au 51%, As 23%, O 21%"}, {"frequency_cm-1": 73, "symmetry": "B (⊥ b)", "relative_intensity": 0, "raman_active": true, "kinetic_energy": "Au 59%, As 29%"}, {"frequency_cm-1": 79, "symmetry": "B (⊥ b)", "relative_intensity": 0, "raman_active": true, "kinetic_energy": "Au 56%, As 26%"}, {"frequency_cm-1": 102, "symmetry": "B (⊥ b)", "relative_intensity": 0, "raman_active": true, "kinetic_energy": "As 47%, Au 33%"}, {"frequency_cm-1": 102, "symmetry": "A (∥ b)", "relative_intensity": 0, "raman_active": true, "kinetic_energy": "As 42%, Au 31%, O 19%"}, {"frequency_cm-1": 120, "symmetry": "B (⊥ b)", "relative_intensity": 0, "raman_active": true, "kinetic_energy": "O 55%, As 24%"}, {"frequency_cm-1": 123, "symmetry": "A (∥ b)", "relative_intensity": 0, "raman_active": true, "kinetic_energy": "As 57%, S 19%, O 19%"}, {"frequency_cm-1": 151, "symmetry": "A (∥ b)", "relative_intensity": 0, "raman_active": true, "kinetic_energy": "As 66%, O 15%"}, {"frequency_cm-1": 154, "symmetry": "B (⊥ b)", "relative_intensity": 0, "raman_active": true, "kinetic_energy": "As 56%, S 17%, Au 17%"}, {"frequency_cm-1": 190, "symmetry": "A (∥ b)", "relative_intensity": 0, "raman_active": true, "kinetic_energy": "As 50%, O 42%"}, {"frequency_cm-1": 225, "symmetry": "A (∥ b)", "relative_intensity": 0, "raman_active": true, "kinetic_energy": "As 58%, O 23%, S 17%"}, {"frequency_cm-1": 225, "symmetry": "B (⊥ b)", "relative_intensity": 0, "raman_active": true, "kinetic_energy": "As 64%, O 24%"}, {"frequency_cm-1": 242, "symmetry": "A (∥ b)", "relative_intensity": 0, "raman_active": true, "kinetic_energy": "S 71%, As 22%"}, {"frequency_cm-1": 246, "symmetry": "B (⊥ b)", "relative_intensity": 1, "raman_active": true, "kinetic_energy": "S 77%, As 16%"}, {"frequency_cm-1": 272, "symmetry": "B (⊥ b)", "relative_intensity": 1, "raman_active": true, "kinetic_energy": "S 49%, As 39%"}, {"frequency_cm-1": 277, "symmetry": "A (∥ b)", "relative_intensity": 0, "raman_active": true, "kinetic_energy": "S 50%, As 32%"}, {"frequency_cm-1": 283, "symmetry": "B (⊥ b)", "relative_intensity": 2, "raman_active": true, "kinetic_energy": "As 52%, S 25%, O 23%"}, {"frequency_cm-1": 290, "symmetry": "A (∥ b)", "relative_intensity": 2, "raman_active": true, "kinetic_energy": "O 47%, As 30%, S 21%"}, {"frequency_cm-1": 316, "symmetry": "B (⊥ b)", "relative_intensity": 0, "raman_active": true, "kinetic_energy": "O 82%"}, {"frequency_cm-1": 319, "symmetry": "A (∥ b)", "relative_intensity": 0, "raman_active": true, "kinetic_energy": "S 81%, Au 15%"}, {"frequency_cm-1": 334, "symmetry": "B (⊥ b)", "relative_intensity": 2, "raman_active": true, "kinetic_energy": "S 85%"}, {"frequency_cm-1": 340, "symmetry": "A (∥ b)", "relative_intensity": 1, "raman_active": true, "kinetic_energy": "S 79%"}, {"frequency_cm-1": 346, "symmetry": "B (⊥ b)", "relative_intensity": 0, "raman_active": true, "kinetic_energy": "S 85%"}, {"frequency_cm-1": 360, "symmetry": "B (⊥ b)", "relative_intensity": 5, "raman_active": true, "kinetic_energy": "S 80%"}, {"frequency_cm-1": 365, "symmetry": "A (∥ b)", "relative_intensity": 0, "raman_active": true, "kinetic_energy": "S 93%"}, {"frequency_cm-1": 369, "symmetry": "B (⊥ b)", "relative_intensity": 1, "raman_active": true, "kinetic_energy": "S 85%"}, {"frequency_cm-1": 379, "symmetry": "A (∥ b)", "relative_intensity": 0, "raman_active": true, "kinetic_energy": "S 88%"}, {"frequency_cm-1": 424, "symmetry": "A (∥ b)", "relative_intensity": 0, "raman_active": true, "kinetic_energy": "O 63%, As 35%"}, {"frequency_cm-1": 425, "symmetry": "B (⊥ b)", "relative_intensity": 3, "raman_active": true, "kinetic_energy": "O 65%, As 32%"}, {"frequency_cm-1": 467, "symmetry": "A (∥ b)", "relative_intensity": 3, "raman_active": true, "kinetic_energy": "O 77%, As 23%", "motion": "stretches As–O"}, {"frequency_cm-1": 541, "symmetry": "B (⊥ b)", "relative_intensity": 11, "raman_active": true, "kinetic_energy": "O 76%, As 24%"}, {"frequency_cm-1": 614, "symmetry": "A (∥ b)", "relative_intensity": 29, "raman_active": true, "kinetic_energy": "O 90%", "motion": "stretches As–O"}, {"frequency_cm-1": 663, "symmetry": "B (⊥ b)", "relative_intensity": 100, "raman_active": true, "kinetic_energy": "O 89%", "motion": "stretches As–O"}, {"frequency_cm-1": 763, "symmetry": "A (∥ b)", "relative_intensity": 4, "raman_active": true, "kinetic_energy": "O 91%", "motion": "stretches As–O"}, {"frequency_cm-1": 812, "symmetry": "B (⊥ b)", "relative_intensity": 6, "raman_active": true, "kinetic_energy": "O 92%", "motion": "stretches As–O"}]}, "structure": {"cell": {"a": 6.607, "b": 4.559, "c": 12.325, "beta": 98.16}, "sites": [["Au", "2a", 0.0544, 0, 0.1866], ["Au", "2a", 0.3406, 0.2102, -0.0003], ["As", "2a", 0.0335, 0.7502, 0.5926], ["As", "2a", 0.452, 0.3899, 0.7046], ["O", "2a", 0.0804, -0.077, 0.466], ["O", "2a", 0.2971, 0.6286, 0.6151], ["S", "2a", 0.2229, 0.2003, 0.8141], ["S", "2a", 0.3598, 0.2465, 0.1874]], "relaxed_in": "r²SCAN", "starting_structure": "a calculated one from the Open Quantum Materials Database"}, "ground_state": {"method": "r²SCAN", "program": "dft", "energy_above_hull_meV_per_atom": 65, "magnetic_order": "none"}, "notes_on_the_results": {"notes": ["The Born charges, as means over directions and each element's atoms, are 0.17 for Au, 2.92 for As, −2.28 for O and −0.80 for S. A line's dipole needn't follow from the mean Born charges, since their principal values run from −0.26 to 0.64 for Au, from 0.94 to 5.26 for As, from −5.47 to −0.51 for O and from −1.59 to −0.25 for S.", "The remaining notes are on the crystal's structure and ground state.", "The crystal's relaxation moved far from the starting structure."]}, "run_times": {"this_property": ["r²SCAN DFPT Γ-point phonons, permittivity and Born charges with their ground state (16 atoms, 40 k-points, further k-points of its own for the field's response): 53 s on 16 vCPUs (AMD EPYC)."]}}